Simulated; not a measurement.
{"series": "Selective deposition: Ru(tmm)(CO)₃ [tricarbonyl(trimethylenemethane)ruthenium], after SiMe₂(NMe₂)₂ [bis(dimethylamino)dimethylsilane], on two surfaces. The first is each member in turn, and the second is methylated amorphous SiO₂ (a model of SiOCH), with 2.8 Si–CH₃ and 1.4 OH per nm²", "what_changes": "the first surface", "about": "These values are gathered from the members' own records, and the series may have further members that aren't given here. A pair of members is compared in the methods that have both. The methods disagree on it if two put it in opposite orders, each by more than any stated margin, and it's otherwise too close to tell if one is within that margin. Signs are counted likewise. A percentage is null where the mean size is within the margin. Agreement between methods doesn't show that they're right.", "quantities": [{"quantity": "the inhibitor's binding energy on the first clean surface less that on the second, in eV, which is negative where the first binds it more strongly", "methods_and_checks": ["Plane-wave PAW DFT, on periodic slabs. Learned potentials quenched any glass and proposed the poses and paths, and r²SCAN+rVV10 refined the lowest, so it gives the structures, bond lengths and charges. The other functionals' energies are single points on those structures, with hybrids only where the slab has a gap. A lower pose or path may exist, and only a few sorts of first reaction were searched. This method's transition states missed our check against measurements: r²SCAN+rVV10 put 18 of 19, mostly of small molecules on silicon and metals, lower against the gas than experiments do, and was off by 0.38 eV on average (76% of their mean size, or 3.7 decades in a rate at 250 °C), and rev-vdW-DF2 by 0.30 eV (59%). A second check judged r²SCAN+rVV10's mean errors by pass marks that we fixed beforehand. Its measurements are mostly of small molecules, and its desorptions mostly of weakly bound ones, near 200 K. The 55 free-energy barriers to desorption from metals were 22% off, mostly too high, which passes, but is no better than guessing one value for all (rev-vdW-DF2 was 30% off, mostly too low, and misses). Without Au and Ag r²SCAN+rVV10's error is 32%, which would miss. The 31 on bare oxides and graphite were 18% off, which passes (rev-vdW-DF2 was 29% off, and misses). The 20 prefactors of desorption were 1.5 decades off, mostly too high, which only just passes, but is no better than guessing one value for all. The 16 free-energy barriers to a first reaction on metals were 26% off, mostly too low, which misses (rev-vdW-DF2 was 26% off, mostly too low, and misses). The 14 free-energy barriers to a layer's decomposition on metals were 51% off, mostly too high, which misses, and is no better than guessing one value for all (rev-vdW-DF2 was 50% off, and misses). The worst was four times too high, in a perfect layer that left its fragments no free site, and 3 more layers gave no value. The 10 chances that a precursor reacts at a collision were 4.2 decades off, too high in 8, which misses, and is no better than guessing one value for all (rev-vdW-DF2 was 4.0 decades off, too high in 8, and misses). About half of those references are our estimates from the dose that saturates a face, whereas the calculation is for its best site. The 12 chances that H₂ or CH₄ reacts at a collision with a metal were 1.6 decades off, too high in 12, which passes (rev-vdW-DF2 was 1.0 decades off, too high in 10, and passes). The 43 full layers' densities were 27% off, which misses. On metals the outcome was right for 42 of 43 molecules that react on heating, and 18 of 27 that leave whole, which misses. Another 5 of its slowest cases hadn't ended. No rate was checked for a precursor of Mo, Ru or Hf, on a native oxide, or for any precursor on a layer. These are calculated steps on ideal slabs, and no forecast of whether or where a film grows, even where the methods agree. A rule that we built on such steps called 22 of 50 published cases of selective deposition rightly (44%), where always saying “no selectivity” gets 25."], "members": [{"member": "Cu₂O(100) with 5.6 bridging OH per nm² (a model of copper's native oxide)", "r²SCAN+rVV10": -0.15, "rev-vdW-DF2": 0.0, "optB88-vdW": -0.01, "HSE06-D3(BJ)": -0.14}, {"member": "TiN(111), with a full layer of O in the places of the next N, and H on one O in three", "note": "Our oxidised TiN ends in a closed, ordered layer, in which each O is bonded to three Ti, with no terminal OH or open Ti. In r²SCAN+rVV10 at 250 °C, eight inhibitors reacted 3 to 26 decades more slowly on it than on our amorphous TiO₂, so a real, disordered oxide on TiN may be far more reactive.", "r²SCAN+rVV10": -0.28, "rev-vdW-DF2": -0.22, "optB88-vdW": -0.23}, {"member": "a disordered RuO₂ layer on Ru(0001), with 3.8 OH per nm² (a model of ruthenium's native oxide)", "note": "Its binding on oxidised Ru has these doubts. The face has rearranged under the bound molecule, in that 1 of its Ru–O bonds parted. The binding includes that, and no barrier to it was searched for. In r²SCAN+rVV10 the sizes of the face's moments grow by 4 μB in all under the bound molecule, and the binding includes that change.", "r²SCAN+rVV10": -1.09, "rev-vdW-DF2": -0.58, "optB88-vdW": -0.57}, {"member": "amorphous MoO₃ with 4.1 OH per nm² (a model of molybdenum's native oxide)", "note": "Its binding on oxidised Mo has these doubts. In r²SCAN+rVV10 both the bound molecule and the face have gained spin, so an electron has probably moved between them, and the binding includes that. The bound molecule is an ion, with a Bader charge of +1.0 e and no bond to the face. D3's coefficients for Mo switch near these structures, by a step of about 0.17 eV for each such atom, so HSE06-D3(BJ)'s values are less sure.", "r²SCAN+rVV10": -0.41, "rev-vdW-DF2": -0.22, "optB88-vdW": -0.31, "HSE06-D3(BJ)": -0.45}, {"member": "bare C54-TiSi₂(001)", "r²SCAN+rVV10": -0.36, "rev-vdW-DF2": -0.35, "optB88-vdW": -0.22}, {"member": "bare Co(0001)", "note": "Its binding on Co(0001) has these doubts. The bound molecule comes within 2.8 Å of its periodic image, so its energy includes that contact.", "r²SCAN+rVV10": -0.51, "rev-vdW-DF2": -0.24, "optB88-vdW": -0.14}, {"member": "bare Cu(111)", "r²SCAN+rVV10": -0.24, "rev-vdW-DF2": 0.09, "optB88-vdW": 0.16}, {"member": "bare Mo(110)", "note": "Its binding on Mo(110) has these doubts. The bound molecule comes within 3.0 Å of its periodic image, so its energy includes that contact.", "r²SCAN+rVV10": -0.92, "rev-vdW-DF2": -0.69, "optB88-vdW": -0.36}, {"member": "bare Pt(111)", "note": "Its binding on Pt(111) has these doubts. The program warned of the electronic state or energy of the bound molecule (unconfirmed nonmagnetic state).", "r²SCAN+rVV10": -1.16, "rev-vdW-DF2": -0.72, "optB88-vdW": -0.57}, {"member": "bare Ru(0001)", "r²SCAN+rVV10": -1.16, "rev-vdW-DF2": -0.76, "optB88-vdW": -0.56}, {"member": "wurtzite CoO(0001) with 5.7 bridging OH per nm² (a model of cobalt's native oxide)", "note": "Its binding on oxidised Co has these doubts. The face has rearranged under the bound molecule, in that 2 of its Co–O bonds parted. The binding includes that, and no barrier to it was searched for. On the cobalt oxide, rev-vdW-DF2 and optB88-vdW nearly close the slab's gap (to 0.1 and 0.2 eV, against 0.9 in r²SCAN+rVV10 and 2.6 in HSE06-D3(BJ)), so their values there deserve less trust. For two layers' loss by heat they put the products 0.4 to 1.1 eV (18 to 36%) below r²SCAN+rVV10's, where HSE06-D3(BJ) put them 0.3 eV above.", "r²SCAN+rVV10": -0.21, "rev-vdW-DF2": 0.16, "optB88-vdW": 0.13, "HSE06-D3(BJ)": -0.01}], "agreement": {"margin": 0.05, "all methods": {"on_each_member's_sign": {"agree": 8, "disagree": 2, "too_close_to_tell": 1}, "on_each_pair's_order": {"agree": 39, "disagree": 7, "too_close_to_tell": 9}}, "rev-vdW-DF2 against r²SCAN+rVV10": {"on_each_member's_sign": {"agree": 8, "disagree": 2, "too_close_to_tell": 1}, "on_each_pair's_order": {"agree": 43, "disagree": 4, "too_close_to_tell": 8}, "mean_difference": 0.269, "mean_absolute_difference_as_percent_of_the_mean_size": 45.6, "mean_absolute_difference_in_changes_between_members_as_percent_of_their_mean_size": 40.8}, "optB88-vdW against r²SCAN+rVV10": {"on_each_member's_sign": {"agree": 8, "disagree": 2, "too_close_to_tell": 1}, "on_each_pair's_order": {"agree": 42, "disagree": 5, "too_close_to_tell": 8}, "mean_difference": 0.346, "mean_absolute_difference_as_percent_of_the_mean_size": 58.7, "mean_absolute_difference_in_changes_between_members_as_percent_of_their_mean_size": 52.9}, "HSE06-D3(BJ) against r²SCAN+rVV10": {"on_each_member's_sign": {"agree": 2, "disagree": 0, "too_close_to_tell": 1}, "on_each_pair's_order": {"agree": 2, "disagree": 1}, "mean_difference": 0.0567, "mean_absolute_difference_as_percent_of_the_mean_size": 32.5, "mean_absolute_difference_in_changes_between_members_as_percent_of_their_mean_size": 92.3}}}]}